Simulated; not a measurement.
{"formula": "RhPb", "space_group": "P6/mmm", "property": "relaxed structure and formation energy", "method": {"name": "r²SCAN", "program": "dft", "known_error": "On alloys and other crystals with few anions or none in our tests, it missed measured formation enthalpies by 0.05 eV per atom and volumes by 1.5% on average. Its competing phases and elements may have used one too. Put on one zero, their energies agreed within 0.13 meV per atom in nine of ten, but about one magnetic run in fifty ended in another state."}, "notes": ["A learned potential took the relaxation's first steps, and DFT finished it. No distortion of lower symmetry was looked for, except any that an order of spins or orbitals brings, so the crystal may be unstable against one.", "The values with spin–orbit coupling rest on a further run, with no atom moved. All the others leave it out. In our tests on four compounds of Pb, formation energies lay 0.12 eV per atom below measured enthalpies on average without the coupling, and 0.03 below with it.", "The hull is built from a list of measured and predicted phases of these elements, in the same method. Most of those were relaxed by a learned potential and then loosely by DFT, which in a few left the potential's cell as it was.", "In our tests the cohesive energies of 22 transition metals missed by 0.4 eV per atom on average, and a compound carries its elements' errors in proportion.", "Without spin–orbit coupling, which lowers free atoms of Tl, Pb, Bi and Po, the cohesive energy is too high.", "The states at the Fermi level are averaged over about 0.1 eV.", "A label such as Pb1 counts that element's sites, in the structure's order.", "The formation energy is relative to fcc Rh and fcc Pb.", "A real form can lie above another if it is made at high pressure or temperature. DFT can also misrank two forms, as r²SCAN puts rutile above anatase, and hcp Co above bcc."], "values": {"formation_energy_eV_per_atom": -0.147, "energy_above_hull_meV_per_atom": 9, "cohesive_energy_eV_per_atom": 4.28, "band_gap_eV": 0.0, "states_at_fermi_level_per_eV_per_atom": 0.32, "unenhanced_sommerfeld_coefficient_mJ_per_K2_per_mol_of_atoms": 0.76, "density_g_per_cm3": 12.29, "volume_Å3_per_atom": 20.95, "magnetic_order": "none", "formation_energy_with_spin_orbit_eV_per_atom": -0.116, "band_gap_with_spin_orbit_eV": 0.0, "states_at_fermi_level_with_spin_orbit_per_eV_per_atom": 0.36, "dimensions_of_bonding": 3, "is_polar": false, "nearest_neighbours_Å": {"Rh–Pb": 2.77}, "neighbours": {"Rh": "6 Pb (4 at 2.77 and 2 at 2.85 Å) and 4 Rh at 2.85 Å", "Pb1": "6 Rh at 2.85 Å", "Pb2": "6 Rh at 2.77 Å and 3 Pb at 3.29 Å"}, "lowest_mixture_of_other_formulas": [{"formula": "Rh4Pb5", "space_group": "Fmmm", "share_of_atoms": 0.9, "formation_energy_eV_per_atom": -0.135, "structure_is_from": "the Materials Project"}, {"formula": "Rh", "share_of_atoms": 0.1}], "energy_above_that_mixture_meV_per_atom": -25}, "measured": ["Measured at an unlisted temperature: a = 5.678 Å and c = 4.428 Å (Zeitschrift für Metallkunde 63, 751, 1972; COD 1537877). The relaxed volume is 1.6% larger.", "The measured enthalpy of formation is −0.171 ± 0.034 eV per atom, by direct synthesis calorimetry, taken here to be of the form with space group P6/mmm (Meschel et al., Journal of Alloys and Compounds, 2015).", "A measured enthalpy of formation is usually for about 298 K, and from the elements in their standard states. It includes zero-point motion and the heat that the compound and its elements take up from 0 K, which a calculated formation energy leaves out.", "Measured: formation enthalpy -33 kJ/mol (high-temperature direct synthesis calorimetry).", "Measured: volume 20.61 Å³/atom (diffraction)."], "structure": {"cell": {"a": 5.705, "c": 4.458}, "sites": [["Rh", "3f", 0.5, 0, 0], ["Pb", "1a", 0, 0, 0], ["Pb", "2d", "1/3", "2/3", 0.5]], "relaxed_in": "r²SCAN", "before_relaxation": {"source": "a measured one from the Crystallography Open Database", "space_group": "P6/mmm", "cell": {"a": 5.678, "c": 4.428}, "sites": [["Rh", "3f", 0.5, 0, 0], ["Pb", "1a", 0, 0, 0], ["Pb", "2d", "1/3", "2/3", 0.5]]}}, "notes_on_the_results": {"notes": ["The crystal lies 9 meV per atom above another structure of this formula, one from our own calculations in space group P-62m. That structure has a formation energy of −0.156 eV per atom and 21.0 Å³ per atom, and is listed with 6 atoms in its primitive cell. On its own mesh of k-points, that structure's gap is zero in r²SCAN.", "The relaxed crystal is itself among the listed phases, one from the Materials Project, and the Materials Project or the COD lists a sample in its space group.", "No lower state came from starting with parallel spins."]}, "run_times": {"relaxation_and_ground_state": ["r²SCAN single point, 5 runs (6 atoms): from 6 s (288 k-points, light settings) to 9 s (891 k-points) on 4 vCPUs (AMD EPYC), summing to 39 s.", "r²SCAN relaxation (6 atoms, 441 k-points, 5 steps): 15 s on 4 vCPUs (AMD EPYC).", "r²SCAN relaxation (6 atoms, 891 k-points, 4 steps): 6 s on 16 vCPUs (AMD EPYC).", "r²SCAN single point with band energies (6 atoms, 441 k-points, bands at 166 k-points): 10 s on 4 vCPUs (AMD EPYC).", "r²SCAN single point with density of states (6 atoms, 175 k-points, 1,400-point k-mesh for the density of states): 8 s on 4 vCPUs (AMD EPYC).", "r²SCAN+SOC single point with density of states (6 atoms, 175 k-points, 1,400-point k-mesh for the density of states): 36 s on 16 vCPUs (Intel Xeon).", "Together these used 16 vCPU-minutes."]}}